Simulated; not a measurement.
{"formula": "Ba3CaSi2", "space_group": "Ibam", "property": "point defect", "of": {"defect": "Ba on Ca's site"}, "method": {"name": "DD-RSH-CAM supercell at one k-point, with the atoms held where r²SCAN left them after a search in PBEsol, and corrected for its size", "program": "VASP 6.6.1, with our DFT code for the band gap and the permittivities, and pydefect 0.10.1 for the correction"}, "notes": ["Charges from +2 to −2 were calculated, in a supercell of 48 atoms whose images lie 10.6 Å apart. There, at one mean-value k-point, away from Γ, VASP relaxed 19 defect structures with PBEsol, and then, with r²SCAN, the best at each charge that the defect held. A relaxation stops, often at its first step in the second functional, once it is predicted to gain under 4 meV more in the first or 8 meV in the second, and that gain is counted. One that runs out of steps may have up to 50 meV left. The size correction (after Kumagai and Oba) uses a static permittivity of 21 to 63 by axis, from our DFT code's perturbation theory with r²SCAN. That functional gives this crystal a direct gap of only 0.15 eV, so the permittivity is a rough one, from a coarse k-mesh that avoids the points of high symmetry.", "An electron that might trap itself beside it wasn't sought. Only the nearest neighbours are listed, so longer bonds may be left out."], "caution": "Some of these results are doubtful; see the notes after them.", "structure": {"cell": {"a": 7.693, "b": 16.066, "c": 7.276}, "sites": [["Ba", "4a", 0, 0, 0.25], ["Ba", "8j", 0.204, 0.313, 0], ["Ca", "4b", 0.5, 0, 0.25], ["Si", "8j", 0.2225, 0.6131, 0]], "relaxed_in": "r²SCAN", "starting_structure": "a calculated one from the Alexandria database"}, "values": {"host_band_gap_eV": 0.23, "stable_charges": [0], "transition_levels": []}, "ground_state": {"method": "r²SCAN", "program": "our DFT code", "energy_above_hull_meV_per_atom": 44, "magnetic_order": "none"}, "notes_on_the_results": {"notes": ["Those differ slightly, which adds to the error of any difference between the runs, and can by itself fail a check.", "VASP then ran DD-RSH-CAM on two of the defect's structures and on the perfect cell, with the atoms held. Those are the states that were stable in r²SCAN or might become so, and the hybrid hasn't tested any other charge. The valence-band top is the perfect cell's highest level, moved by r²SCAN's step from its k-point to the true top, and the gap of 0.2 eV is DD-RSH-CAM's by our DFT code. DD-RSH-CAM's share of exact exchange falls from 100% at short range to 6% at long range, which is the inverse of the crystal's electronic permittivity, and is half way between at 0.4 Å.", "The defect is neutral at every Fermi level, with no level found in the gap. No positive state was found to be stable in the gap (though the crossing (+1/0) lies only 0.30 eV inside the valence band). No negative state was found to be stable in the gap.", "Counting from the valence-band top, the study from r²SCAN's energies, in HSE06's gap of 0.3 eV, has no level in the gap.", "At a charge of 0, it has 4 Si at 3.25 Å, 2 Ca at 3.70 Å and 6 Ba at 3.84 to 3.94 Å, where Ca had 4 Si at 3.09 Å, 2 Ca at 3.64 Å and 6 Ba at 3.85 Å.", "The remaining notes are on the crystal's structure and ground state.", "In r²SCAN, a gap as narrow as this crystal's is often half the real one, or less."], "on_the_method": {"known_error": "This sort of defect wasn't checked systematically, but donors' levels deeper than 0.1 eV were 0.4 eV from measured ones on average, and anion vacancies' 0.2 eV."}}, "run_times": {"this_property": ["Our DFT code, r²SCAN DFPT permittivity and Born charges with their ground state (12 atoms, 96 k-points, 384-point k-mesh for the density and further k-points of its own for the field's response): 1.9 min on 16 vCPUs (Intel Xeon).", "Our DFT code, RPA@r²SCAN dielectric matrix at one q-point with its ground state (12 atoms, 3 k-points, 1,876 empty bands, 150 eV screening cutoff): 59 s on 16 vCPUs (Intel Xeon).", "Our DFT code, DD-RSH-CAM single point (12 atoms, 32 k-points): 2.0 min on 16 vCPUs (Intel Xeon).", "Our DFT code, DD-RSH-CAM's screened stand-in single point with band energies, 4 runs (12 atoms, 32 k-points): from 2.8 min (bands at 1 k-point) to 5.9 min (bands at 4 k-points) on 16 vCPUs, summing to 17 min.", "Our DFT code, r²SCAN single point, 2 runs (12 atoms): 5 s (24 k-points) and 9 s (96 k-points) on 4 vCPUs (AMD EPYC).", "Our DFT code, HSE06 single point with band energies, 3 runs (12 atoms, 32 k-points): from 2.4 min to 3.3 min (both of those: bands at 4 k-points) on 16 vCPUs, summing to 8.3 min.", "Our DFT code, r²SCAN single point with band energies (12 atoms, 48 k-points, bands at 4 k-points): 17 s on 4 vCPUs (Intel Xeon).", "Our DFT code, r²SCAN DFPT permittivity and Born charges with their ground state (12 atoms, 16 k-points): 2.3 min on 16 vCPUs (AMD EPYC).", "Our DFT code, r²SCAN DFPT Γ-point phonons with their ground state (12 atoms, 16 k-points): 9.3 min on 16 vCPUs (Intel Xeon).", "pydefect, finite-size charge corrections, 19 runs: 2 to 3 s each on 4 vCPUs (AMD EPYC), summing to 44 s.", "Its runs, timed or not, include those on the perfect crystal, and the semilocal search for the defect's structures."]}}